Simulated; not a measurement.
{"formula": "LaAu9Zn3", "space_group": "C2/m", "property": "orbital make-up of the electronic states", "method": {"name": "r²SCAN, with Löwdin's projections of the states", "program": "our DFT code", "known_error": "In our tests on 61 crystals, our DFT code and VASP agreed within 0.05 eV on a centre and 1 point on a share nine times in ten, but another choice of orbitals often changes a share by 10 to 60% of itself, and typically moves a centre by 0.1 eV, or by 0.3 for an early metal's d and 0.7 for a metal's p."}, "notes": ["Our DFT code projects the states on free atoms' orbitals, made orthogonal by Löwdin's method, and our own script averages over energy, so counts and shares are approximate.", "A shell's centre is the mean energy of the middle 80% of its filled states, over all its element's atoms, and its marks are the means around their 10% and 90% points. Its count includes its share of the bonds, so a formally empty shell has one too.", "In our tests against measurement (in arXiv:1505.05245 and arXiv:2007.11150), r²SCAN put the d states of Zn and Cd 1.6 to 3.2 eV too high.", "Energies are from the Fermi level, and states are counted down to −12 eV, or −17 for La 5d and Zn 3d. A shell may have gaps between its marks, so its centre is a mean and needn't be a level. Weight in a distant band can pull a mark far out, and the centre too.", "Densities of states are of both spins, and are converged to about 5%, except beside narrow peaks and in dips. Those at the Fermi level are averaged over about 0.1 eV, so beside a steep edge they take in its tail.", "The d shell of La is wide enough to take in part of the neighbours' states, so its weight in the filled states and at the Fermi level can be too high.", "The f shell of La is empty in the free atom, so its count is mixed in from other states, and its weight in the filled states and at the Fermi level depends much on the projection.", "These states are calculated without spin–orbit coupling, which would split Au 5d."], "caution": "Some of these results are doubtful; see the notes after them.", "values": {"filled_shells": {"La 5d": {"electrons_per_atom": 2.3, "centre_eV": -3.36, "lower_mark_eV": -7.0, "upper_mark_eV": -0.4}, "La 4f": {"electrons_per_atom": 0.2, "centre_eV": -2.64, "lower_mark_eV": -5.8, "upper_mark_eV": -0.2}, "Au 5d": {"electrons_per_atom": 9.7, "centre_eV": -4.67, "lower_mark_eV": -6.4, "upper_mark_eV": -3.0}, "Zn 3d": {"electrons_per_atom": 10.0, "centre_eV": -7.8, "lower_mark_eV": -8.2, "upper_mark_eV": -6.7}}, "states_at_the_fermi_level_per_eV_per_atom": 0.33, "mean_states_per_eV_per_atom_in_ranges_from_the_fermi_level": {"−1.5 to 0 eV": 0.29, "−0.3 to 0 eV": 0.32, "0 to 0.3 eV": 0.34, "0 to 1.5 eV": 0.37}, "shares_at_the_fermi_level_percent": {"La 5d": 19, "Au 5d": 16, "La 4f": 2, "Zn 3d": 1, "the rest": 63}, "states_at_the_fermi_level_per_eV_per_atom_of_its_element": {"La 5d": 0.79, "La 4f": 0.098, "Au 5d": 0.076, "Zn 3d": 0.007}}, "structure": {"cell": {"a": 5.346, "b": 13.407, "c": 6.94, "beta": 108.33}, "sites": [["La", "2a", 0, 0, 0], ["Au", "2c", 0, 0, 0.5], ["Au", "8j", 0.0793, 0.3907, 0.215], ["Au", "8j", 0.1358, 0.178, 0.3315], ["Zn", "2d", 0, 0.5, 0.5], ["Zn", "4e", 0.25, 0.25, 0]], "relaxed_in": "r²SCAN", "starting_structure": "a calculated one from the Alexandria database"}, "ground_state": {"method": "r²SCAN", "program": "our DFT code", "energy_above_hull_meV_per_atom": 0, "magnetic_order": "none"}, "notes_on_the_results": {"notes": ["Within 1.5 eV of the Fermi level the density of states, per eV and atom and averaged over about 0.1 eV, is highest (0.41) at +0.65 eV. Within 1.5 eV of the Fermi level it is lowest (0.26) at −0.45 eV.", "The rest of the states lies in shells that aren't named, such as most elements' outer s, or in no orbital, as between the atoms. At the Fermi level it is so large that the named shells are a poor description. Most metals' empty p shells aren't projected on, so their neighbours' counts and shares take in part of that weight."]}, "run_times": {"this_property": ["Our DFT code, r²SCAN single point with density of states (13 atoms, 384 k-points, 1,960-point k-mesh for the density of states): 88 s on 16 vCPUs (AMD EPYC)."]}}